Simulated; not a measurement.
{"formula": "EuLuAgTe3", "space_group": "Cmcm", "property": "band gap", "method": {"name": "HSE06, without phonons or spin–orbit coupling", "program": "our DFT code", "known_error": "In our tests on three rock-salt chalcogenides of divalent europium, HSE06's gap was 1 to 1.5 eV narrower than the measured one, and we have no test on its other compounds."}, "notes": ["The least direct gap is taken within one spin.", "With divalent europium this gap depends on the code: VASP's is usually about 0.3 eV narrower than our DFT code's.", "Spin–orbit coupling, which is left out, may narrow this gap.", "In our tests on 257 tellurides, it took 0.2 eV off the gap in the median, and up to 0.6.", "HSE06 with spin–orbit coupling isn't set up here for magnets.", "Coordinates of k are in the reciprocal axes of the conventional cell.", "The remaining notes are on the crystal's structure and ground state.", "r²SCAN can make the volume of a compound of divalent Eu 5% too small.", "r²SCAN puts europium's filled 4f states too high, so the real gap may be much wider than r²SCAN's.", "The ground state's two gaps alone don't show whether spin–orbit coupling has inverted the bands.", "r²SCAN+rVV10 can choose the wrong magnetic order, or give one to a crystal that really has none."], "caution": "The crystal's structure or ground state is in some doubt; see the notes after the results.", "structure": {"cell": {"a": 4.337, "b": 14.429, "c": 11.165}, "sites": [["Ag", "4c", 0, 0.471, 0.25], ["Eu", "4c", 0, 0.7623, 0.25], ["Lu", "4a", 0, 0, 0], ["Te", "4c", 0, 0.0914, 0.25], ["Te", "8f", 0, 0.3567, 0.0524]], "relaxed_in": "r²SCAN+rVV10", "starting_structure": "a calculated one from the Open Quantum Materials Database"}, "values": {"band_gap_eV": 1.19, "gap_type": "indirect", "valence_top_at": "Γ", "conduction_bottom_at": "zone-boundary point k = (0, 1, 0)", "least_direct_gap_eV": 1.4, "least_direct_gap_at": "zone-boundary point k = (0, 1, 0)", "band_gap_with_spin_orbit_eV": null}, "ground_state": {"method": "r²SCAN+rVV10", "program": "our DFT code", "energy_above_hull_meV_per_atom": 27, "band_gap_eV": 0.32, "band_gap_with_spin_orbit_eV": 0.13, "magnetic_order": "ferromagnetic", "kind_of_order_is_decided_in_this_method": false}, "notes_on_the_results": {"notes": ["Both edges belong to the majority spin.", "The remaining notes are on the crystal's structure and ground state.", "The crystal lies 27 meV per atom above another structure of this formula, one from OQMD in space group Pnma.", "The magnetic order is undecided, since the lowest states are too close to rank with confidence.", "The gap depends on the order: in r²SCAN+rVV10 and on the same k-points, another state, with opposed spins and no net moment, has a gap that is 0.06 eV wider."]}, "run_times": {"this_property": ["Our DFT code, HSE06 single point with band energies (12 atoms, 24 k-points, bands at 7 k-points, spin-polarised): 1.7 min on 16 vCPUs (Intel Xeon)."]}}